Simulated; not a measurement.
{"formula": "La6RuIrPt2", "space_group": "R3", "property": "orbital make-up of the electronic states", "method": {"name": "r²SCAN, with Löwdin's projections of the states", "program": "our DFT code", "known_error": "In our tests on 61 crystals, our DFT code and VASP agreed within 0.05 eV on a centre and 1 point on a share nine times in ten, but another choice of orbitals often changes a share by 10 to 60% of itself, and typically moves a centre by 0.1 eV, or by 0.3 for an early metal's d and 0.7 for a metal's p."}, "notes": ["Our DFT code projects the states on free atoms' orbitals, made orthogonal by Löwdin's method, and our own script averages over energy, so counts and shares are approximate.", "A shell's centre is the mean energy of the middle 80% of its filled states, over all its element's atoms, and its marks are the means around their 10% and 90% points. Its count includes its share of the bonds, so a formally empty shell has one too.", "Energies are from the Fermi level, and states are counted down to −12 eV, or −17 for La 5d. A shell may have gaps between its marks, so its centre is a mean and needn't be a level. Weight in a distant band can pull a mark far out, and the centre too.", "Densities of states are of both spins, and are converged to about 5%, except beside narrow peaks and in dips. Those at the Fermi level are averaged over about 0.1 eV, so beside a steep edge they take in its tail.", "The rest of the states lies in shells that aren't named, such as most elements' outer s, or in no orbital, as between the atoms. Most metals' empty p shells aren't projected on, so their neighbours' counts and shares take in part of that weight.", "The d shell of La is wide enough to take in part of the neighbours' states, so its weight in the filled states and at the Fermi level can be too high.", "The f shell of La is empty in the free atom, so its count is mixed in from other states, and its weight in the filled states and at the Fermi level depends much on the projection.", "These states are calculated without spin–orbit coupling, which would split Ir 5d and Pt 5d."], "structure": {"cell": {"a": 7.264, "c": 20.156}, "sites": [["La", "9b", -0.0026, 0.6508, 0], ["La", "9b", 0.0132, 0.3305, 0.8323], ["Ru", "3a", 0, 0, 0.7556], ["Ir", "3a", 0, 0, 0.2518], ["Pt", "3a", 0, 0, 0.0771], ["Pt", "3a", 0, 0, 0.5782]], "relaxed_in": "r²SCAN", "starting_structure": "a calculated one from the Alexandria database"}, "values": {"filled_shells": {"La 5d": {"electrons_per_atom": 2.0, "centre_eV": -2.28, "lower_mark_eV": -4.1, "upper_mark_eV": -0.4}, "La 4f": {"electrons_per_atom": 0.2, "centre_eV": -2.19, "lower_mark_eV": -3.9, "upper_mark_eV": -0.4}, "Ru 4d": {"electrons_per_atom": 7.5, "centre_eV": -1.91, "lower_mark_eV": -2.6, "upper_mark_eV": -1.4}, "Ir 5d": {"electrons_per_atom": 8.0, "centre_eV": -2.7, "lower_mark_eV": -3.3, "upper_mark_eV": -2.0}, "Pt 5d": {"electrons_per_atom": 8.9, "centre_eV": -3.79, "lower_mark_eV": -4.2, "upper_mark_eV": -3.0}}, "states_at_the_fermi_level_per_eV_per_atom": 0.67, "mean_states_per_eV_per_atom_in_ranges_from_the_fermi_level": {"−1.5 to 0 eV": 0.54, "−0.3 to 0 eV": 0.47, "0 to 0.3 eV": 0.79, "0 to 1.5 eV": 1.22}, "shares_at_the_fermi_level_percent": {"La 5d": 60, "La 4f": 7, "Ru 4d": 3, "Pt 5d": 3, "Ir 5d": 2, "the rest": 25}, "states_at_the_fermi_level_per_eV_per_atom_of_its_element": {"La 5d": 0.67, "La 4f": 0.073, "Ru 4d": 0.22, "Ir 5d": 0.15, "Pt 5d": 0.088}}, "ground_state": {"method": "r²SCAN", "program": "our DFT code", "energy_above_hull_meV_per_atom": 55, "magnetic_order": "none"}, "notes_on_the_results": {"notes": ["Within 1.5 eV of the Fermi level the density of states, per eV and atom and averaged over about 0.1 eV, is highest (1.95) at +1.05 eV. Within 1.5 eV of the Fermi level it is lowest (0.35) at −1.30 eV."]}, "run_times": {"this_property": ["Our DFT code, r²SCAN single point with density of states (10 atoms, 6×6×6 k-mesh, 11×11×11 k-mesh for the density of states): 98 s on 16 vCPUs (AMD EPYC)."]}}